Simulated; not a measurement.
{"formula": "Mg3Si2", "space_group": "P4_32_12", "property": "plasma frequency and Fermi velocity", "method": {"name": "r²SCAN", "program": "The DFT code and BoltzTraP2 26.3.1", "known_error": "In our tests on 28 metals, its plasma frequencies missed the measured ones by 13% in the median and were mostly too high, most of all in the magnets Fe and FeSn, at 1.7 and 2.6 times the measured."}, "notes": ["BoltzTraP2 interpolated the bands from 385 irreducible k-points. The sums over the Fermi surface are at 300 K, without spin–orbit coupling. The plasma frequency is Drude's, unscreened. All electrons are taken to have one mean free path λ, which isn't calculated. Correlations that make electrons heavier are left out."], "structure": {"cell": {"a": 5.248, "c": 13.605}, "sites": [["Mg", "4a", 0.1299, 0.1299, 0], ["Mg", "8b", 0.0938, 0.3779, 0.3845], ["Si", "8b", 0.0995, 0.1683, 0.8003]], "relaxed_in": "r²SCAN", "starting_structure": "a guess, made by putting other elements into a known structure and scaling its cell"}, "values": {"plasma_frequency_eV": 2.99, "rms_fermi_velocity_1e5_m_per_s": 4.98, "resistivity_times_mean_free_path_1e-16_ohm_m2": 29.7, "lowest_plasma_frequency_eV": 2.81, "highest_plasma_frequency_eV": 3.07, "resistivity_times_mean_free_path_along_best_axis_1e-16_ohm_m2": 27.5, "resistivity_times_mean_free_path_along_worst_axis_1e-16_ohm_m2": 35.4}, "ground_state": {"method": "r²SCAN", "program": "dft", "energy_above_hull_meV_per_atom": 175, "magnetic_order": "none"}, "notes_on_the_results": {"notes": ["The plasma frequency is 3.07 eV in the ab plane and 2.81 along c, with a root mean square of 2.99. On their own k-mesh, these sums have 0.26 states per eV and atom at the Fermi level.", "The resistivity times λ is 27.5 × 10⁻¹⁶ Ω m² in the ab plane and 35.4 along c, with a harmonic mean of 29.7.", "The remaining notes are on the crystal's structure and ground state.", "Another structure of this formula, one from the Materials Project in space group C2/c, lies 27 meV per atom below the crystal."]}, "run_times": {"this_property": ["r²SCAN single point with band energies, 7 runs (20 atoms, 128 k-points): from 15 s (bands at 30 k-points) to 59 s (bands at 385 k-points) on 16 vCPUs (AMD EPYC), summing to 4.5 min.", "BoltzTraP2, band interpolation and Boltzmann transport, 4 runs (20 atoms, 8 bands): from 3 s (30 irreducible k-points) to 5 s (385 irreducible k-points) on 4 vCPUs (Intel Xeon), summing to 16 s.", "Together these used 73 vCPU-minutes."]}}